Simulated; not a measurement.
{"formula": "Na2Ce2NpS6", "space_group": "C2/m", "property": "magnetic ground state among collinear orders", "method": {"name": "r²SCAN+rVV10", "program": "dft", "known_error": "On compounds of Ce, Yb and the actinides in our tests, it told rightly whether a magnet has a net moment or is an antiferromagnet in 29 of 41, and gave moments to 30 of 43 that have no magnetic order."}, "notes": ["The moments are spins alone, and a site's is that within a sphere whose radius is about 0.4 of its atom's shortest bond.", "A label such as S1 counts that element's sites, in the structure's order.", "The values with spin–orbit coupling rest on a further run, with no atom moved and the spins started along c. All the others leave it out. A small change in Ce's spin doesn't show that the coupling matters little.", "r²SCAN leaves the 4f electron of trivalent Ce at the Fermi level, which can make an insulator a metal. A partly filled 4f shell has several states in r²SCAN, and a calculation can end in one that is up to 0.1 eV per atom above the lowest.", "A partly filled 5f shell has several states in r²SCAN, and a calculation can end in one that is up to 0.1 eV per atom above the lowest, with another gap and another ranking of the magnetic orders.", "The moments on neptunium are the spins alone, without the orbital moment, which opposes the spin and is usually as large or larger. The real moments on neptunium, and their order, may be quite different, or they may vanish.", "r²SCAN puts the filled 5f levels of neptunium too high and the empty ones too low, so the real gap may be much wider than r²SCAN's.", "The ground state's two gaps alone don't show whether spin–orbit coupling has inverted the bands.", "The moment on Ce is the spin alone, without the orbital moment, which opposes the spin and is usually larger."], "caution": "Some of these results are doubtful; see the notes after them.", "structure": {"cell": {"a": 7.173, "b": 12.292, "c": 6.889, "beta": 110.09}, "sites": [["Na", "4g", 0, 0.1693, 0], ["Ce", "4h", 0, 0.3354, 0.5], ["Np", "2c", 0, 0, 0.5], ["S", "4i", 0.2374, 0, 0.2705], ["S", "8j", 0.2338, 0.1632, 0.7281]], "relaxed_in": "r²SCAN+rVV10", "starting_structure": "a calculated one from the Alexandria database"}, "values": {"magnetic_order": "ferromagnetic", "kind_of_order_is_decided_in_this_method": false, "net_moment_μB_per_formula_unit": 5.0, "magnetisation_T": 0.2, "site_moments_μB": {"Ce": 0.94, "Np": 3.0, "S1": -0.04, "S2": -0.04}, "with_spin_orbit": {"sizes_of_spin_moments_μB": {"Ce": 0.92, "Np": 2.85}, "net_spin_moment_μB_per_formula_unit": 4.85}, "without_it_on_the_same_k_points": {"sizes_of_spin_moments_μB": {"Ce": 0.94, "Np": 3.0}, "net_spin_moment_μB_per_formula_unit": 5.0}, "list_of_orders": [{"order": "parallel spins", "energy_meV_per_magnetic_atom": 0}, {"order": "spins opposed in all of the Np–Np pairs at 6.89 Å, none at 7.12 Å and none of the Ce–Np pairs at 4.12 Å", "energy_meV_per_magnetic_atom": 0.2}, {"order": "spins opposed in all of the Np–Np pairs at 6.89 Å, half at 7.12 Å and 1/3 of the Ce–Np pairs at 4.12 Å", "energy_meV_per_magnetic_atom": 4.2}, {"order": "Ce opposed to Np (spins opposed in none of the Np–Np pairs at 6.89 Å, none at 7.12 Å and all of the Ce–Np pairs at 4.12 Å)", "energy_meV_per_magnetic_atom": 12.9}]}, "ground_state": {"method": "r²SCAN+rVV10", "program": "dft", "energy_above_hull_meV_per_atom": 63}, "notes_on_the_results": {"notes": ["By their coarse meshes of k-points, the list's energies can be several meV off.", "The magnetic order is undecided, since the lowest states are too close to rank with confidence. One of them has opposed spins and no net moment, and the values are for another.", "This is the lowest state found from 14 collinear starts. The list's distances and energies, per Ce or Np atom, are from rougher runs with fewer k-points, on the structure relaxed from parallel spins. With the full k-points, and relaxed only where that promised a gain, the best other state lies 0.2 meV per Ce or Np atom higher. The list leaves out further states, from +4.2 up."]}}